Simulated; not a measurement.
{"formula": "InGa2As3", "space_group": "Cc", "property": "point defect", "of": {"defect": "As on In's site"}, "method": {"name": "r²SCAN+rVV10 supercell at one k-point, searched from several starting structures in PBEsol, corrected for its size, and set against HSE06's band edges", "program": "VASP 6.6.1, with our DFT code for the band edges and the permittivity, and pydefect 0.10.1 for the correction", "known_error": "This sort of defect wasn't checked systematically, but donors' levels deeper than 0.1 eV were 0.4 eV from measured ones on average, and anion vacancies' 0.6 eV; formation energies were 0.5 eV off for Schottky and Frenkel pairs, nearly all in halides, and a like calculation of neutral oxygen vacancies was 0.8 eV off."}, "notes": ["Charges from +2 to −4 were calculated, in a supercell of 48 atoms whose images lie 10.8 Å apart. There, at one mean-value k-point, away from Γ, VASP relaxed 25 defect structures with PBEsol, and then, with r²SCAN+rVV10, the best at each charge that the defect held. A relaxation stops, often at its first step in the second functional, once it is predicted to gain under 4 meV more in the first or 8 meV in the second, and that gain is counted. One that runs out of steps may have up to 50 meV left. The size correction (after Kumagai and Oba) uses a static permittivity of 14.3 to 14.4 by axis.", "Only the nearest neighbours are listed, so longer bonds may be left out."], "caution": "Some of these results are doubtful; see the notes after them.", "structure": {"cell": {"a": 7.085, "b": 12.295, "c": 7.073, "beta": 109.27}, "sites": [["In", "4a", 0, 0.086, 0], ["Ga", "4a", 0.0003, 0.417, -0.0001], ["Ga", "4a", 0.4992, 0.246, -0.0006], ["As", "4a", 0.364, 0.4071, 0.1102], ["As", "4a", 0.3675, 0.2399, 0.6302], ["As", "4a", 0.3918, 0.0817, 0.1321]], "relaxed_in": "r²SCAN+rVV10", "starting_structure": "a calculated one from the Alexandria database"}, "values": {"host_band_gap_eV": 1.01, "stable_charges": [2, 1, 0], "transition_levels": [{"charges": "+2/+1", "above_valence_band_eV": 0.28, "below_conduction_band_eV": 0.72}, {"charges": "+1/0", "above_valence_band_eV": 0.66, "below_conduction_band_eV": 0.35}], "formation_energy_with_fermi_level_at_valence_band_top_eV": {"+2": 0.71, "+1": 0.99, "0": 1.66, "-1": 3.2}, "formation_energy_with_fermi_level_in_mid_gap_eV": 1.5, "growth_for_these_energies": {"favours_the_defect": "most", "chemical_potentials_from_elements_at_0_K_eV": {"As": 0.0, "In": -0.72}, "in_equilibrium_with": ["the phases into which the crystal would decompose, in its place", "elemental As", "solid InAs from the Materials Project"]}, "opposite_growth": {"chemical_potentials_from_elements_at_0_K_eV": {"As": -0.72, "In": 0.0}, "in_equilibrium_with": ["the phases into which the crystal would decompose, in its place", "elemental In", "solid InAs from the Materials Project"], "adds_to_formation_energy_eV": 1.44}, "unpaired_electrons": {"+2": 0, "+1": 1, "0": 0}, "capture_of_a_carrier": {"charge_before": 0, "captures": "hole", "zero_phonon_line_eV": 0.66, "relaxation_energy_eV": 0.12, "mean_phonon_energy_meV": 22, "huang_rhys_factor": 5.6, "classical_barrier_to_nonradiative_capture_eV": 0.58, "emission_peak_if_radiative_eV": 0.54, "emission_width_at_300_K_eV": 0.19}}, "ground_state": {"method": "r²SCAN+rVV10", "program": "our DFT code", "energy_above_hull_meV_per_atom": 11, "magnetic_order": "none"}, "notes_on_the_results": {"notes": ["Aligned by the mean electrostatic potential, HSE06's valence-band top lies 0.15 eV below r²SCAN+rVV10's, and its conduction-band bottom 0.23 eV above r²SCAN+rVV10's, whose gap is 0.63 eV with the supercell's settings. Unless it is said below, a deep level stays put while those edges move, so its depth changes by that edge's shift.", "At a charge of +2, it has 4 As at 2.47 to 2.52 Å, where In had 4 As at 2.62 Å. At a charge of +1, with one unpaired electron and 76% of the atoms' spin on five As, it has 4 As at 2.51 to 2.60 Å, where In had 4 As at 2.62 Å. At a charge of 0, it has 4 As at 2.56 to 2.72 Å, where In had 4 As at 2.62 Å.", "These energies put the crystal 11 meV per atom above its competing phases of other formulas, which is within the functional's error, so it is taken as level with them, which narrows the chemical potentials' range or fixes them.", "At a charge of 0 the defect can capture a hole from the valence-band top, which frees 0.66 eV. The atoms then move, by 2.8 amu^½ Å in mass-weighted distance, and give 0.12 eV to phonons, so the emission peaks at 0.54 eV. By the forces that set off that motion, the phonons' mean energy is 22 meV, and so the Huang–Rhys factor is 5.6. That makes the band 0.12 eV wide at half its height in the cold, and 0.19 eV at 300 K. The two states' parabolas cross 0.58 eV up, which is the classical barrier to capture without light. Any error in HSE06's gap passes into these energies. Stiff modes rule the phonons' mean energy, so the Huang–Rhys factor is a lower bound. In our tests in GaN, this method's emission peaks were 0.15 to 0.9 eV too low.", "That near the valence-band top, and at so high a charge, (+2/+1) may not lie in the gap at all, given the error of the correction for the cell's size. Not every starting structure settled in the search for a distortion that traps an electron at a charge of +2, so a lower state at a charge of +1 may have been missed.", "With the Fermi level at the valence-band top, the formation energy is 4.92 eV at a charge of −2, 6.76 eV at −3 and 8.59 eV at −4. By these runs those charges are never stable, and in a larger cell the defect may not keep them.", "The remaining notes are on the crystal's structure and ground state.", "At its size, the gap in r²SCAN+rVV10 is typically 20 to 40% too narrow, by our tests, and can be under half the real one."]}, "run_times": {"this_property": ["Our DFT code, r²SCAN single point, 2 runs (12 atoms): 11 s (36 k-points) and 29 s (135 k-points) on 4 vCPUs (AMD EPYC).", "Our DFT code, r²SCAN single point with band energies (12 atoms, 100 k-points, bands at 150 k-points): 32 s on 16 vCPUs (AMD EPYC).", "Our DFT code, r²SCAN single point with band energies, 2 runs (12 atoms): 19 s (4×4×4 k-mesh, bands at 4 k-points) and 25 s (100 k-points, bands at 5 k-points) on 4 vCPUs (AMD EPYC).", "Our DFT code, HSE06 single point with band energies (12 atoms, 4×4×4 k-mesh, bands at 2 k-points): 3.1 min on 16 vCPUs (AMD EPYC).", "Our DFT code, r²SCAN DFPT Γ-point phonons, permittivity and Born charges with their ground state (12 atoms, 135 k-points, further k-points of its own for the field's response): 3.8 min on 16 vCPUs (AMD EPYC).", "pydefect, finite-size charge corrections, 29 runs: 2 to 3 s each on 4 vCPUs (AMD EPYC), summing to 70 s.", "Its runs, timed or not, include those on the perfect crystal, and any on an element, but not those behind its hull of competing phases."]}}